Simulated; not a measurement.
{"step": "AlH(CH3)* → AlH* + CH3*", "face": "NiAl(110)", "about": "Part of a network of reactions for the thermal atomic layer deposition of NiAl on itself. The slab was cut from the crystal at rev-vdW-DF2's lattice (a = 2.881 Å), and is 6.2 Å thick, with its lowest 50% of atoms held and Al and Ni outermost. In rev-vdW-DF2 it had the lowest surface energy of 8 endings of 5 low-index faces that aren't polar, each in its smallest cell, at chemical potentials midway between those of the film's equilibria with its two neighbouring solids. In rev-vdW-DF2's tests of this slab with Cl, CO and an adatom, a finer k-mesh than the energies' moved an energy of adsorption by up to 0.02 eV (1.2%), a wider cell (where the site was the same) by 0.01 eV (1.1%), and more held layers by 0.04 eV (2.9%), where the percentages are of those energies' mean size.", "method": "Plane-wave PAW DFT in our DFT code. rev-vdW-DF2 made the structures and vibrations, from starts that learned potentials proposed, and r²SCAN+rVV10, optB88-vdW and RPBE are single points on those structures. optB88-vdW is close kin to rev-vdW-DF2, so their agreement shows little, and RPBE has no dispersion, so it binds large fragments too weakly. A star marks what is adsorbed. Each fragment is alone in its cell on a clean face, where a film that grows is crowded and rough. Energies are electronic, with no zero-point energy unless they say so. The slab is Al32Ni32, with its lowest 32 atoms held, in a cell of 0.94 nm² by 22.5 Å, with a dipole correction. Its k-mesh is 2×2 shifted for structures and 3×3 for energies, which are extrapolated from a Gaussian smearing of 0.2 eV. Each energy had a search for lower electronic states. rev-vdW-DF2's also tested for a magnet, and the other methods have spin only where it found one. Wavenumbers are with the slab held still, so by the reduced mass the stretch of a bond to one of its atoms is too low, by up to about half where that atom is much the lighter. Reactants and products are each at their lowest found, and apart, from runs that aren't among those timed here. Atoms count as bonded within 1.22 times the sum of their covalent radii plus 0.1 Å, and hollows of different stacking aren't told apart.", "search": "The learned potential PET-MAD began 18 scans and 40 guesses with the bonds half made, and refined the lowest, which it also tried at 24 other places. Another learned potential climbed from 32 copies of the lowest tops. DFT tried 2 of the lowest paths, and a lower one may exist. Moves between sites and conformers are taken to be faster than the step. One calculator jumped between all these structures, which is the likely cause of any warning on its trajectory's energy.", "known_errors": ["Against 15 barriers of small molecules on Ru, Rh, Ir and NiAl, derived from measurements (three are those of functionals that match molecular beams, one of them RPBE), the mean absolute error was 0.41 eV (46% of the mean size) in rev-vdW-DF2, 0.50 (55%) in r²SCAN+rVV10, 0.35 (39%) in optB88-vdW and 0.16 (18%) in RPBE. On average rev-vdW-DF2 put the 7 from the gas 0.56 eV (77%) too low, the 5 splittings on the surface 0.29 eV (31%) too low and the 3 recombinations 0.28 eV (22%) too high. In rev-vdW-DF2, 29 differences between them of over 0.2 eV (0.87 on average) were 58% off, and 86% had the right sign. So rev-vdW-DF2 missed our pass mark (0.2 eV and 25%, with differences under 50% off and 85% right in sign). RPBE met it. Trends between faces are barely tested. No measured case had a halogen, a precursor or a large ligand, or was on Mo or a silicide.", "In all 26 whole reactions that were checked against tabulated enthalpies (of metal halides, carbonyls and RuO₄), all four methods put the way from the gaseous precursor to the film too far uphill, by a mean 1.6 to 1.9 eV a molecule (47% to 57% of the mean size). Their spread doesn't show this error, and how it's shared among the steps is unknown.", "A random 162 steps were searched again on PET-MAD alone, about three times as hard and from another seed. In rev-vdW-DF2 its top was over 0.1 eV lower (about 14% of a typical barrier) in 24, and that much higher in 11. Only 10 of the lower ones were converged saddles that lead to the products, and those were at most 0.5 eV lower.", "As a test of the program alone, VASP made r²SCAN+rVV10 single points on the same structures for 1099 steps of smaller fragments without spin. Its barriers differed from our DFT code's by a mean 0.004 eV (0.6% of their mean size), and by at most 0.03."], "outcome": "The top is a saddle that was converged on DFT's forces, with a negative curvature along its mode. DFT relaxations from its two sides gave the structures before and after it. Those could stop at 0.05 eV/Å, so either may be a shelf and no true minimum.", "top_above_the_reactants_eV": {"rev-vdW-DF2": 1.0, "r²SCAN+rVV10": 1.09, "optB88-vdW": 0.96, "RPBE": 1.24, "range": "0.28 eV, 26% of their mean size (0.13 eV without RPBE)"}, "reaction_energy_eV": {"rev-vdW-DF2": 0.83, "r²SCAN+rVV10": 0.81, "optB88-vdW": 0.87, "RPBE": 1.09, "range": "0.28 eV, 31% of their mean size (0.06 eV without RPBE)", "signs": "agree"}, "rates": {"about": "By transition-state theory, at kT/h over the highest in free energy of the top and the two sides, with no tunnelling, diffusion or count of equivalent paths. Where two fragments meet, a constant is per site, and is to be multiplied by both coverages. The adsorbate's atoms vibrate harmonically on a rigid slab, with imaginary modes and those under 50 cm⁻¹ raised to that, which understates the entropy of what is loosely bound.", "°C": [200, 300, 400], "forward": {"rev-vdW-DF2_zero_point_change_to_the_top_eV": -0.04, "rev-vdW-DF2_prefactor_over_the_top_at_300_°C_per_s": "5.2e+11", "log10_rate_constant_per_s": {"rev-vdW-DF2": [1.5, 3.3, 4.5], "r²SCAN+rVV10": [0.5, 2.4, 3.8], "optB88-vdW": [1.8, 3.6, 4.8], "RPBE": [-1.1, 1.2, 2.8], "range": [2.9, 2.4, 2.0], "range_without_RPBE": [1.3, 1.2, 1.0]}}, "backward": {"rev-vdW-DF2_zero_point_change_to_the_top_eV": 0.0, "rev-vdW-DF2_prefactor_over_the_top_at_300_°C_per_s": "6.4e+12", "log10_rate_constant_per_s": {"rev-vdW-DF2": [11.0, 11.3, 11.6], "r²SCAN+rVV10": [9.8, 10.3, 10.7], "optB88-vdW": [11.7, 11.9, 12.1], "RPBE": [11.2, 11.5, 11.7], "range": [1.9, 1.6, 1.4], "range_without_RPBE": [1.9, 1.6, 1.4]}}}, "in_rev-vdW-DF2": {"apart": {"AlH(CH3)*": "Al to 2 Al and 2 Ni; H to 1 Ni", "AlH*": "Al to 2 Al and 2 Ni", "CH3*": "C to 1 Al and 2 Ni"}, "along_the_path": {"before": {"eV_against_the_top_on_the_structures_mesh": -0.85, "parting_Al1–C2_Å": 1.96, "bonded": "Al to 2 Al and 2 Ni; H to 1 Al"}, "top": {"eV_against_the_top_on_the_structures_mesh": 0.0, "parting_Al1–C2_Å": 2.99, "bonded": "Al to 2 Al and 2 Ni; C to 1 Al"}, "after": {"eV_against_the_top_on_the_structures_mesh": -0.04, "parting_Al1–C2_Å": 3.31, "bonded": "Al to 2 Al and 2 Ni; C to 1 Al and 1 Ni"}}, "at_the_top": {"bonds_to_the_slab_Å": {"Al1–Ni(s)": [2.37, 2.37], "Al1–Al(s)": [2.74, 2.78], "C2–Al(s)": [2.09]}, "own_bonds_Å": {"C2–H3": 1.1, "C2–H4": 1.12, "C2–H5": 1.1, "Al1–H6": 1.59}, "bader_charge_e": 0.17, "bader_charges_e": {"Al1": 1.53, "C2": -0.68, "H3": 0.02, "H4": -0.01, "H5": -0.01, "H6": -0.69}, "work_function_eV": {"clean": 4.89, "with_it": 4.72}, "d_band_centre_of_the_bonded_atoms_when_clean_eV": -1.53, "largest_move_of_a_slab_atom_Å": 0.14, "wavenumbers_cm-1": "92i 120 135 150 230 303 383 401 458 557 603 1175 1348 1364 1870 2770 2913 2989", "structure_Å": "Al1 0.00 0.00 1.77; C2 -2.21 2.00 2.00; H3 -3.02 1.41 2.45; H4 -2.59 3.05 1.95; H5 -1.36 2.04 2.70; H6 0.05 -0.01 3.36; Al(s) -1.80 1.22 0.10; Al(s) 1.69 -1.24 -0.06; Ni(s) 0.79 1.12 -0.16; Ni(s) -0.85 -1.15 -0.12"}}, "run_times": ["a search for a fragment's poses with the learned potential PET-MAD (70 atoms): 159 s on 16 vCPUs (AMD EPYC).", "a search for a step's saddles with the learned potential PET-MAD (70 atoms): 591 s on 16 vCPUs (AMD EPYC).", "rev-vdW-DF2 search for a saddle and its ends in our DFT code, with the learned potential PET-MAD choosing the steps (70 atoms): 620 s on 16 vCPUs (AMD EPYC).", "rev-vdW-DF2 relaxation of a slab in our DFT code (64 atoms): 23 s on 16 vCPUs (AMD EPYC).", "rev-vdW-DF2 single point on a slab in our DFT code, with a search for lower electronic states, 3 runs (64 to 70 atoms): 11 to 351 s each on 16 vCPUs (AMD EPYC, Intel Xeon).", "r²SCAN+rVV10 single point on a slab in our DFT code, with a search for lower electronic states, 2 runs (64 to 70 atoms): 71 to 109 s each on 16 vCPUs (AMD EPYC).", "optB88-vdW single point on a slab in our DFT code, with a search for lower electronic states, 2 runs (64 to 70 atoms): 18 to 37 s each on 16 vCPUs (AMD EPYC).", "RPBE single point on a slab in our DFT code, with a search for lower electronic states, 2 runs (64 to 70 atoms): 17 to 33 s each on 16 vCPUs (AMD EPYC).", "searches for saddles and their ends with a learned potential, and not DFT (70 atoms): 22 s on one shared H100.", "rev-vdW-DF2 force constants of an adsorbate by finite differences in our DFT code (70 atoms): 376 s on 16 vCPUs (AMD EPYC)."]}